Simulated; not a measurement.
{"formula": "Cs6IBr5", "space_group": "C2/m", "property": "electric field gradients and quadrupole couplings", "method": {"name": "r²SCAN+rVV10", "program": "dft", "known_error": "In our tests on 74 crystals, 83 quadrupole couplings of various elements lay typically 10% from the measured ones, and within 25% four times in five, though small ones can be far off."}, "notes": ["The gradients are for atoms at rest. Vzz is the tensor's principal value of largest size. A coupling is the size of eQVzz/h, for the isotope's tabulated quadrupole moment Q (Stone, IAEA, INDC(NDS)-0833, 2021). A site's number counts its element's sites in the structure's order.", "Spin–orbit coupling is left out, which can move the gradients at and beside I. In our tests it moved some heavy elements' by next to nothing, and Bi's in Bi₂Se₃ by over half.", "The remaining notes are on the crystal's structure and ground state.", "The gap of a halide in r²SCAN+rVV10 is typically 25 to 35% too narrow, by our tests.", "With spin–orbit coupling a gap in r²SCAN+rVV10 is usually too narrow, so it needn't be nearer the real one than the gap without."], "caution": "Some of these results are doubtful; see the notes after them.", "structure": {"cell": {"a": 8.941, "b": 15.484, "c": 8.937, "beta": 109.53}, "sites": [["Cs", "4i", 0.2601, 0, 0.7457], ["Cs", "8j", 0.2418, 0.3276, 0.7434], ["I", "2a", 0, 0, 0], ["Br", "2d", 0, 0.5, 0.5], ["Br", "4g", 0, 0.3323, 0], ["Br", "4h", 0, 0.1622, 0.5]], "relaxed_in": "r²SCAN+rVV10", "starting_structure": "a calculated one from the Alexandria database"}, "values": {"sites": {"Cs1": {"Vzz_1e21_V_per_m2": -1.1, "asymmetry": 0.79, "isotope": "133Cs", "quadrupole_coupling_size_MHz": 0.091, "highest_NQR_line_MHz": 0.018}, "Cs2": {"Vzz_1e21_V_per_m2": -1.11, "asymmetry": 0.48, "isotope": "133Cs", "quadrupole_coupling_size_MHz": 0.092, "highest_NQR_line_MHz": 0.019}, "I": {"Vzz_1e21_V_per_m2": -0.53, "asymmetry": 0.02, "isotope": "127I", "quadrupole_coupling_size_MHz": 8.81, "highest_NQR_line_MHz": 2.64}, "Br1": {"Vzz_1e21_V_per_m2": 1.17, "asymmetry": 0.87, "Vzz_axis": "along b", "isotope": "79Br", "quadrupole_coupling_size_MHz": 8.72, "highest_NQR_line_MHz": 4.89}, "Br2": {"Vzz_1e21_V_per_m2": 0.54, "asymmetry": 0.16, "Vzz_axis": "at 59° to its shortest bond (to Cs)", "isotope": "79Br", "quadrupole_coupling_size_MHz": 4.04, "highest_NQR_line_MHz": 2.03}, "Br3": {"Vzz_1e21_V_per_m2": 0.73, "asymmetry": 0.0, "Vzz_axis": "at 74° to its shortest bond (to Cs)", "isotope": "79Br", "quadrupole_coupling_size_MHz": 5.43, "highest_NQR_line_MHz": 2.72}}}, "ground_state": {"method": "r²SCAN+rVV10", "program": "dft", "energy_above_hull_meV_per_atom": 46, "magnetic_order": "none"}, "notes_on_the_results": {"notes": ["By Löwdin's projections, Br1's p orbital along the axis of Vzz holds 1.82 electrons, and the two across it 1.82 each on average; Br2's p orbital along the axis of Vzz holds 1.82 electrons, and the two across it 1.82 each on average; Br3's p orbital along the axis of Vzz holds 1.82 electrons, and the two across it 1.82 each on average. These counts move charge from anions to cations, so they compare only between sites with like neighbours, and to about 0.03 electron. In our tests an imbalance of under 0.2 electron followed the gradient poorly.", "Where the asymmetry is near 1, Vzz's sign and axis say little."]}, "run_times": {"this_property": ["r²SCAN+rVV10 single point with electric field gradients (12 atoms, 80 k-points): 14 s on 16 vCPUs (Intel Xeon).", "r²SCAN+rVV10 single point (12 atoms, 80 k-points): 19 s on 16 vCPUs (Intel Xeon).", "Together these used 8.8 vCPU-minutes."]}}